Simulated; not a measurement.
{"molecule": "Si2", "what": "The cross section and rate for the ionisation of disilicon by electrons, with its polarisability, in the gas", "formula": "Si2", "smiles": "[Si]=[Si]", "about": "Each species is calculated as one molecule in vacuum, in its lowest form found. Molecules are chosen to fill series, and some have never been made.", "series": ["The ions of the elements' diatomic molecules, in the gas", "The ions of Si2Hₙ, in the gas"], "method": {"structure": "The lowest form found of the neutral, a triplet, from starts that the learned potential OrbMol-v2 proposed. It was relaxed in ωB97X-D3(BJ), in PySCF.", "cross_section": "The binary-encounter-Bethe (BEB) model of Kim and Rudd (Phys. Rev. A 50, 3954), a formula with no fitted constant, on the binding and kinetic energies of Hartree–Fock orbitals from PySCF 2.15.1. Those are in def2-TZVP. The level with the largest share (95%) of the orbital that ωB97X-D3(BJ)'s ion lacks is moved to ωB97M-V's vertical ionisation energy, as is any that lies above that, and the others keep Hartree–Fock's energies, which are often too deep. The rates depend strongly on those levels, so they're rougher than the peak. It's the total over all the ions that a collision gives, but leaves out excitation followed by autoionisation. Orbitals of like energies are listed together. Atoms beyond Ne have that basis uncontracted, and SBKJC core potentials, after Huo and Kim (Chem. Phys. Lett. 319, 576). Ionisation from those cores is left out.", "on_G₀W₀'s_levels": "The same sum, on ωB97X-D3(BJ)'s orbitals in that basis, with their binding energies from PySCF's G₀W₀ (density-fitted, by analytic continuation), and with no level moved. Each estimates a band of the photoelectron spectrum, without spin–orbit coupling, though beyond about 20 eV a real band often breaks up into satellites. Levels that DFT puts deeper than 40 eV only keep DFT's energies, and are marked so. A level's make-up is Löwdin's, in the free atoms' orbitals. Each spin has levels of its own, which only roughly stand for the ion's multiplets.", "dipole_and_polarisability": "ωB97M-V without its VV10 term, in PySCF, with all electrons in x2c-TZVPPall and diffuse functions. The polarisability is the electronic part alone, from the dipole in small static fields."}, "checks_against_measurements": ["On 13 measured peak cross sections of main-group molecules (etchants, CO2 and halides of Si, Ga, Ge and Sn), BEB on Hartree–Fock's levels is off by a mean of 1.54 Å² (20.6%), and it misses the limits that were set beforehand (20% in values, 50% in their differences, and 85% of those with the right sign). Its mean signed error is -9.8%, and its largest is 3.71 Å². Its differences between related molecules are 38% off, and 10 of the 11 that are clearly not zero have the right sign. On those 13, BEB on G₀W₀'s levels is off by 22.7%, and misses the limits too. On 7 more (alcohols, oxides of nitrogen and C2H2), which are too few to judge, the two are off by 12.5% and 20.6%, or 16.1% and 19.5% with a rough value for SiMe4.", "The rates, and the cross sections away from the peak, aren't checked.", "On 240 measured photoelectron bands up to 20 eV, of 50 small closed-shell molecules with no metal (matched in order), G₀W₀ is off by a mean of 0.24 eV (1.6%) and at most 1.0 eV, which passes the limit of 3% that was set beforehand. On 58 measured first bands of closed shells, many with heavy atoms, G₀W₀ is off by a mean of 0.15 eV (1.3%) and at most 0.5 eV, which passes the limit of 3% that was set beforehand. Radicals' aren't checked.", "On 16 measured polarisabilities (of hydrides, halides, three metallocenes and OsO4), ωB97M-V is off by a mean of 0.31 Å³ (3.6%), which passes the limit of 6% that was set beforehand, as do its trends. It had no case like this one, so this counts as unchecked."], "vertical_ionisation_energy_eV": {"ωB97M-V": 7.83, "PBE0-D3(BJ)": 7.87, "r²SCAN-D4": 7.85, "B2GP-PLYP-D3(BJ)": 7.8, "CCSD(T)": 7.87}, "Hartree–Fock_orbitals_[binding_eV,kinetic_eV,electrons]": [[8.0, 12.2, 2, "moved to the ionisation energy"], [8.7, 9.5, 2], [12.1, 8.7, 1], [13.3, 8.9, 1], [16.9, 7.7, 1], [19.9, 6.9, 1]], "BEB_cross_section_Å²": {"8 eV": 0.065, "10 eV": 1.3, "12 eV": 2.63, "15 eV": 4.43, "20 eV": 6.53, "30 eV": 8.53, "50 eV": 9.02, "70 eV": 8.44, "100 eV": 7.4, "200 eV": 5.09, "500 eV": 2.68, "1000 eV": 1.56}, "its_peak": {"eV": 44, "Å²": 9.08}, "BEB_rate_coefficient_for_Maxwellian_electrons_m³_per_s": {"kT = 2 eV": {"value": 1.3e-15, "with_the_methods'_highest_and_lowest_ionisation_energies": [1.3e-15, 1.3e-15]}, "kT = 3 eV": {"value": 6.8e-15, "with_the_methods'_highest_and_lowest_ionisation_energies": [6.7e-15, 6.9e-15]}, "kT = 5 eV": {"value": 2.9e-14, "with_the_methods'_highest_and_lowest_ionisation_energies": [2.9e-14, 2.9e-14]}, "kT = 10 eV": {"value": 1e-13, "with_the_methods'_highest_and_lowest_ionisation_energies": [1e-13, 1e-13]}}, "on_G₀W₀'s_levels": {"G₀W₀_levels_[binding_eV,kinetic_eV,electrons,make-up]": [[8.0, 12.3, 1, "79% Si 3p"], [8.3, 12.4, 1, "77% Si 3p"], [8.8, 9.9, 2, "95% Si 3p"], [11.9, 8.9, 1, "71% Si 3s, 29% Si 3p"], [12.7, 9.1, 1, "75% Si 3s, 25% Si 3p"], [15.9, 7.3, 1, "84% Si 3s"], [17.2, 7.0, 1, "83% Si 3s"]], "BEB_cross_section_Å²": {"8 eV": 0.00603, "10 eV": 1.07, "12 eV": 2.35, "15 eV": 4.17, "20 eV": 6.39, "30 eV": 8.48, "50 eV": 9.02, "70 eV": 8.45, "100 eV": 7.43, "200 eV": 5.12, "500 eV": 2.7, "1000 eV": 1.56}, "its_peak": {"eV": 44, "Å²": 9.07}, "BEB_rate_coefficient_for_Maxwellian_electrons_m³_per_s": {"kT = 2 eV": 1.1e-15, "kT = 3 eV": 6.2e-15, "kT = 5 eV": 2.7e-14, "kT = 10 eV": 9.8e-14}, "agreement": "Its first level, at 7.97 eV, is 2% above ωB97M-V's vertical ionisation energy. Its peak is within 1% of that on Hartree–Fock's levels, and its rate at kT = 3 eV is 9% below theirs."}, "in_ωB97M-V": {"dipole_moment_D": 0.0, "mean_polarisability_Å³": 13.1}, "atoms_in_ωB97X-D3(BJ)_Å": "Si 0.000 0.000 0.000; Si -2.219 -0.009 -0.006", "run_times": ["ωB97X-D3(BJ) relaxations of a neutral species, with its vibrations, and its single points in four functionals and with spin–orbit coupling, and its ions at that structure, its Hartree–Fock orbitals and its dipole in small fields, in PySCF (2 atoms): 135 s on 4 vCPUs (Intel Xeon).", "ωB97X-D3(BJ) single points of a neutral and its cation, with the neutral's Hartree–Fock orbitals and G0W0 levels, in PySCF (2 atoms): 22 s on 4 vCPUs (AMD EPYC)."]}